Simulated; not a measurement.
{"formula": "Nb14MoIn", "space_group": "P4/mmm", "property": "relaxed structure and formation energy", "method": {"name": "r²SCAN", "program": "dft", "known_error": "On alloys and other crystals with few anions or none in our tests, it missed measured formation enthalpies by 0.05 eV per atom and volumes by 1.5% on average. Its competing phases and elements may have used any of our builds. Put on one zero, their energies agreed within 0.13 meV per atom in nine of ten, but about one magnetic run in fifty ended in another state."}, "notes": ["A learned potential took the relaxation's first steps, and DFT finished it. No distortion of lower symmetry was looked for, except any that an order of spins or orbitals brings, so the crystal may be unstable against one.", "The hull is built from a list of measured and predicted phases of these elements, in the same method. Most of those were relaxed by a learned potential and then loosely by DFT, which in a few left the potential's cell as it was.", "In our tests the cohesive energies of 22 transition metals missed by 0.4 eV per atom on average, and a compound carries its elements' errors in proportion.", "The states at the Fermi level are averaged over about 0.1 eV.", "A label such as Nb1 counts that element's sites, in the structure's order.", "The formation energy is relative to bcc Nb, bcc Mo and tetragonal In.", "Our list of phases has no other structure of this formula, so none was compared."], "values": {"formation_energy_eV_per_atom": -0.02, "energy_above_hull_meV_per_atom": 20, "cohesive_energy_eV_per_atom": 6.15, "band_gap_eV": 0.0, "states_at_fermi_level_per_eV_per_atom": 1.14, "unenhanced_sommerfeld_coefficient_mJ_per_K2_per_mol_of_atoms": 2.69, "density_g_per_cm3": 8.68, "volume_Å3_per_atom": 18.07, "magnetic_order": "none", "dimensions_of_bonding": 3, "is_polar": false, "nearest_neighbours_Å": {"Nb–Nb": 2.79, "Nb–Mo": 2.81, "Nb–In": 2.94}, "neighbours": {"Nb1": "12 Nb (8 at 2.79 and 4 at 3.31 Å) and 2 Mo at 3.30 Å", "Nb2": "12 Nb (8 at 2.92 and 4 at 3.31 Å) and 2 In at 3.30 Å", "Nb3": "10 Nb (8 at 2.87 and 2 at 3.30 Å), 2 Mo at 3.31 Å and 2 In at 3.31 Å", "Nb4": "14 Nb (8 at 2.86, 2 at 3.30 and 4 at 3.31 Å)", "Nb5": "12 Nb at 2.79 to 3.42 Å, 1 Mo at 2.81 Å and 1 In at 2.94 Å", "Mo": "14 Nb (8 at 2.81, 2 at 3.30 and 4 at 3.31 Å)", "In": "14 Nb (8 at 2.94, 2 at 3.30 and 4 at 3.31 Å)"}, "lowest_mixture_of_other_formulas": [{"formula": "Nb", "share_of_atoms": 0.562}, {"formula": "Nb3In", "space_group": "P4/mmm", "share_of_atoms": 0.25, "formation_energy_eV_per_atom": -0.085, "structure_is_from": "Alexandria"}, {"formula": "Nb2Mo", "space_group": "I4/mmm", "share_of_atoms": 0.188, "formation_energy_eV_per_atom": -0.1, "structure_is_from": "Alexandria"}], "energy_above_that_mixture_meV_per_atom": 20}, "structure": {"cell": {"a": 6.614, "c": 6.607}, "sites": [["Nb", "1a", 0, 0, 0], ["Nb", "1c", 0.5, 0.5, 0], ["Nb", "2e", 0, 0.5, 0.5], ["Nb", "2f", 0, 0.5, 0], ["Nb", "8r", 0.2415, 0.2415, 0.2479], ["Mo", "1b", 0, 0, 0.5], ["In", "1d", 0.5, 0.5, 0.5]], "relaxed_in": "r²SCAN", "before_relaxation": {"source": "a calculated one from the Alexandria database", "space_group": "P4/mmm", "cell": {"a": 6.634, "c": 6.644}, "sites": [["Nb", "1a", 0, 0, 0], ["Nb", "1c", 0.5, 0.5, 0], ["Nb", "2e", 0, 0.5, 0.5], ["Nb", "2f", 0, 0.5, 0], ["Nb", "8r", 0.2422, 0.2422, 0.2481], ["Mo", "1b", 0, 0, 0.5], ["In", "1d", 0.5, 0.5, 0.5]]}}, "notes_on_the_results": {"notes": ["The relaxed crystal is itself among the listed phases, one from Alexandria.", "No lower state came from starting with parallel or opposed spins."]}, "run_times": {"relaxation_and_ground_state": ["The learned potential PET-MAD, first guess at the structure, which DFT may not use (16 atoms): 17 s on 4 vCPUs (AMD EPYC).", "r²SCAN single point, 13 runs (16 atoms): from 14 s (108 k-points, light settings) to 51 s (108 k-points, spin-polarised, light settings) on 4 vCPUs (Intel Xeon), summing to 7.1 min.", "r²SCAN single point (16 atoms, 686 k-points): 24 s on 16 vCPUs (Intel Xeon).", "r²SCAN relaxation, 2 runs (16 atoms): 13 s (128 k-points, 5 steps) and 48 s (686 k-points, 4 steps) on 16 vCPUs (Intel Xeon).", "r²SCAN single point with band energies (16 atoms, 150 k-points, bands at 98 k-points): 19 s on 16 vCPUs (Intel Xeon).", "Together these used 57 vCPU-minutes."]}}